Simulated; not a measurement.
{"formula": "RbYbI3", "space_group": "Pnma", "property": "electronic permittivity and Born charges", "method": {"name": "HSE06 perturbation theory, with the ions held, on the structure from r²SCAN+rVV10", "program": "dft", "known_error": "In our tests of HSE06 on 19 crystals without moments, the electronic permittivity was typically 2% from the measured one, and at worst 35% too low."}, "notes": ["The structure's stability wasn't tested in HSE06.", "The remaining notes are on the crystal's structure and ground state.", "r²SCAN binds trivalent Yb too weakly, by about 0.6 eV for each Yb atom beyond its usual error, and divalent YbCl₂ by 0.4, in our tests against measurement.", "r²SCAN puts ytterbium's filled 4f states too high, so the real gap may be much wider than r²SCAN's.", "The ground state's band edges weren't searched for again with spin–orbit coupling, so its gap with that may be too wide. The ground state's two gaps alone don't show whether spin–orbit coupling has inverted the bands.", "With spin–orbit coupling a gap in r²SCAN+rVV10 is usually too narrow, unless the bands are inverted, so it needn't be nearer the real one than the gap without."], "caution": "Some of these results are doubtful; see the notes after them.", "values": {"electronic_permittivity": null, "refractive_index": null, "principal_refractive_indices": null, "birefringence": null, "reflectance_below_the_gap": null, "electronic_polarisability_Å3_per_formula_unit": null, "electronic_permittivity_tensor": null, "born_charges_e": null}, "structure": {"cell": {"a": 10.351, "b": 4.579, "c": 16.996}, "sites": [["Rb", "4c", 0.0688, 0.25, 0.1756], ["Yb", "4c", 0.3359, 0.25, 0.9441], ["I", "4c", 0.2075, 0.25, 0.7837], ["I", "4c", 0.3369, 0.25, 0.5095], ["I", "4c", 0.4748, 0.25, 0.1078]], "relaxed_in": "r²SCAN+rVV10", "starting_structure": "a calculated one from the Materials Project"}, "ground_state": {"method": "r²SCAN+rVV10", "program": "dft", "energy_above_hull_meV_per_atom": 0, "magnetic_order": "none"}, "notes_on_the_results": {"notes": ["The numbers that follow are only as calculated, and are too unsure to count as results. The response to a field didn't converge with the k-points of our usual mesh, and no finer one was run.", "Electronic permittivity ε∞, with the ions held: 3.50 along a, 3.60 along b and 3.47 along c, with a mean of 3.52. Well below the gap and above the vibrations, the mean gives a refractive index of 1.877, and the birefringence is 0.035.", "Born charges in e, as means over directions: Rb +1.31, Yb +2.17 (principal values +1.79, +2.21 and +2.51), I1 −1.18 (principal values −1.49, −1.10 and −0.96), I2 −1.18 (principal values −1.49, −1.27 and −0.78), I3 −1.12.", "Where the gap without exact exchange is narrow or closed, as it is here, HSE06's electronic permittivity can be far off.", "Spin–orbit coupling more than halves the gap in r²SCAN+rVV10, so these values, which leave it out, may be far off."]}, "run_times": {"this_property": ["HSE06 single point (20 atoms, 12 k-points): 5.5 min on 16 vCPUs (Intel Xeon).", "HSE06 DFPT permittivity and Born charges with their ground state (20 atoms, 12 k-points): 78 min on 32 vCPUs (Intel Xeon).", "r²SCAN DFPT permittivity and Born charges with their ground state, 2 runs (20 atoms): 8.2 min (12 k-points) and 25 min (36 k-points, 192-point k-mesh for the field's response in a reduced basis) on 16 vCPUs (Intel Xeon).", "Together these used 52 vCPU-hours."]}}